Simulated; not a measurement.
{"title": "On fluorinated β-Ga₂O₃(010), with 11.6 F per nm², one Ga atom takes 1 NMe₃", "sort": "ligand addition", "process": "A model of a step in thermal atomic layer etching. Materials and reagents are varied systematically, so this pair needn't be a known or workable etch.", "surface": "fluorinated β-Ga₂O₃(010), with 11.6 F per nm². The reacting atom is one of the top Ga atoms, chosen for its bonds to F. It starts with 3 F and 2 O as neighbours, of which no F is terminal.", "notation": "Each energy is that of its equation's right side less the left, so it's negative where energy is released. What isn't in square brackets is a gas. NMe₃ is trimethylamine.", "series": [{"series": "On fluorides and fluorinated surfaces, a metal atom takes 1 NMe₃", "what_changes": "the surface", "here": "fluorinated β-Ga₂O₃(010), with 11.6 F per nm²"}, {"series": "On fluorinated β-Ga₂O₃(010), with 11.6 F per nm², one Ga atom takes 1 of a neutral base", "what_changes": "the ligand", "here": "NMe₃"}, {"series": "On fluorinated β-Ga₂O₃(010), with 11.6 F per nm², one Ga atom takes one NMe₃ after another", "what_changes": "their number", "here": 1}], "method": {"slab": "The slab was cut from the bulk crystal, with 6 planes, of which the lowest 2 are held. Some of the top layer's O were each exchanged for two F, at places that were sought with the learned potential PET-MAD and ranked in r²SCAN+rVV10. Its back has the same ending, which is held too. For this record DFT relaxed all but the 48 held atoms of the slab's 136 (Ga₄₈O₅₆F₃₂), in a periodic cell of 11.59 by 12.21 Å at 104° (1.37 nm²) that is 30 Å high.", "dft": "Plane-wave PAW DFT in our DFT code, with a cutoff of 570 eV (around which the plane waves fade out), the Γ point alone, Gaussian smearing of 0.02 eV and a dipole correction. Each gas is one molecule in a box, at the same cutoff. Structures were converged on r²SCAN+rVV10's own forces, to 0.03 eV/Å unless a doubt says otherwise, by our optimiser, in which a learned potential only chooses the next point. Each energy is then a single point with a search for lower electronic states, magnetic ones included. The values in HSE06-D3(BJ), rev-vdW-DF2, RPBE and ωB97M-V are such single points on r²SCAN+rVV10's structures, and not those methods' own minima or saddles. RPBE has no dispersion term, so can put a state that dispersion binds, as it does a large adsorbed molecule, far too high.", "search": "Each changed surface was searched with the potential PET-MAD-S 1.6, learned from r²SCAN without spin, with D3(BJ) added, in 144 to 624 relaxations from random starts, short hot dynamics, ligands placed anew and hops of anions. Only forms in which every ligand is whole and bonded to the reacting atom, and no other metal atom has moved by over 1.6 Å, were counted. Those counts include a deeper search, from new starts and with more moves of anions, for the surface without its Ga atom and 3 F. The vacancy was also searched without the limit on moves. Molecules' shapes and spins were searched with the learned potential OrbMol-v2. DFT relaxed the lowest one or few of each, and its own lowest is given. A lower form may exist."}, "known_errors": ["This sort of step hasn't been checked against measurements on surfaces.", "A search with twice the effort and another seed led DFT to a form of one of the changed surfaces over 0.1 eV lower in 11 of 46 repeated cases (by up to 1.33 eV). Those repeats were made without any deeper search. On halides, slabs with 1.5 to 2.1 times the atoms changed 12 cases' energies by 0.076 eV on average (2.1% of their mean size), and by at most 0.22. VASP, on the same structures and where it found the same total moments, changed 26 cases' energies by 0.035 eV on average (1.3% of their mean size), and by at most 0.18. A finer k-mesh changed 24 cases' energies by 0.007 eV on average (0.2% of their mean size), and by at most 0.08.", "With two or more ligands on the atom, one search alone can miss a far lower form. ", "Molecules and crystals passed our check of the changes between like cases, against measured or tabulated enthalpies, which include the vibrations that these energies lack. r²SCAN+rVV10's mean errors, with their shares of the enthalpies' mean size, were 0.17 eV (5%) for 19 sublimations of halides, 0.10 eV (9%) for 13 gaseous dimers and adducts, 0.31 eV (33%) for 9 gas reactions that each exchange two to four F for Cl (half of it from InF₃ alone) and 0.33 eV (35%) for 4 reactions that form gaseous acetylacetonates. In the first two groups its values mostly lie above the enthalpies. On r²SCAN+rVV10's structures the four shares were 4, 8, 50 and 52% in HSE06-D3(BJ); 11, 10, 39 and 46% in rev-vdW-DF2; 43, 42, 41 and 53% in RPBE; 4, 5, 35 and 24% in ωB97M-V.", "Energies are electronic ones, extrapolated to no smearing, with no zero-point, thermal or entropy terms and no spin–orbit coupling. They hold for this slab and coverage, and the slab's size wasn't varied for this case.", "These are differences between minima. No barrier was calculated, nor any decomposition of the ligands, and each gas is the one written molecule, though some would condense or form larger ones."], "values": [{"quantity": "energy to take up the last ligand", "definition": "[the starting surface] + NMe₃ → [the surface with 1 NMe₃ on its Ga atom]", "eV": {"r²SCAN+rVV10": -1.92, "HSE06-D3(BJ)": -1.78, "rev-vdW-DF2": -1.66, "RPBE": -0.6, "ωB97M-V": -1.89}, "agreement": "The 4 methods with dispersion agree on the sign, and span 0.26 eV, or 14% of r²SCAN+rVV10's value. RPBE, without dispersion, has the same sign as r²SCAN+rVV10."}, {"quantity": "energy for the atom to leave with its ligands", "definition": "[the surface with 1 NMe₃ on its Ga atom] → [the surface without its Ga atom and 3 F] + GaF₃(NMe₃)", "eV": {"r²SCAN+rVV10": 4.86, "HSE06-D3(BJ)": 4.25, "rev-vdW-DF2": 3.85, "RPBE": 1.46, "ωB97M-V": 4.83}, "agreement": "The 4 methods with dispersion agree on the sign, and span 1.01 eV, or 21% of r²SCAN+rVV10's value. RPBE, without dispersion, has the same sign as r²SCAN+rVV10."}, {"quantity": "energy for the atom to leave as its plain halide", "definition": "[the starting surface] → [the surface without its Ga atom and 3 F] + GaF₃", "eV": {"r²SCAN+rVV10": 4.97, "HSE06-D3(BJ)": 4.35, "rev-vdW-DF2": 3.98, "RPBE": 2.21, "ωB97M-V": 4.9}, "agreement": "The 4 methods with dispersion agree on the sign, and span 0.99 eV, or 20% of r²SCAN+rVV10's value. RPBE, without dispersion, has the same sign as r²SCAN+rVV10."}, {"quantity": "energy of the whole removal from this site", "definition": "[the starting surface] + NMe₃ → [the surface without its Ga atom and 3 F] + GaF₃(NMe₃)", "eV": {"r²SCAN+rVV10": 2.94, "HSE06-D3(BJ)": 2.47, "rev-vdW-DF2": 2.19, "RPBE": 0.86, "ωB97M-V": 2.94}, "agreement": "The 4 methods with dispersion agree on the sign, and span 0.75 eV, or 26% of r²SCAN+rVV10's value. RPBE, without dispersion, has the same sign as r²SCAN+rVV10."}, {"quantity": "energy of the vacancy's healing", "definition": "[the surface without its Ga atom and 3 F] → [the surface without its Ga atom and 3 F, with its other metal atoms free to change sites]", "eV": {"r²SCAN+rVV10": -1.22, "HSE06-D3(BJ)": -1.05, "rev-vdW-DF2": -0.94, "RPBE": -0.64, "ωB97M-V": -1.12}, "agreement": "The 4 methods with dispersion agree on the sign, and span 0.28 eV, or 23% of r²SCAN+rVV10's value. RPBE, without dispersion, has the same sign as r²SCAN+rVV10."}], "notes": ["The energies of leaving and removal are to the vacancy at the atom's own site. Adding the energy of healing gives them once its neighbours have moved."], "states": {"about": "All of these are r²SCAN+rVV10's, unless a key names another method. An atom's number is its place in the cell, and a bonded neighbour is any atom within about 1.3 times the sum of the covalent radii. A slab's gap and edges are those of the whole thin slab at its k-points, surface states and underside included, so they aren't the material's own. Where a molecule has no bound empty level, its LUMO is a state of its box. The dipole is the whole cell's, and is positive where its positive end is on top. Numbers differ from state to state. Positions are those of the reacting atom, its ligands and their bonded neighbours, or of the atoms around a vacancy, with the vacuum along +z.", "each": [{"state": "the starting surface", "formula": "Ga₄₈O₅₆F₃₂", "bonded_neighbours_Å": {"Ga125": "O102 1.85, O116 1.87, F109 1.93, F131 1.94, F129 1.98"}, "bonds_that_tie_it_to_the_surface_Å": {"Ga125": [1.85, 1.87, 1.93, 1.94, 1.98]}, "bader_charges_e": {"Ga125": 2.11}, "gap_eV": {"r²SCAN+rVV10": 3.34, "HSE06-D3(BJ)": 4.58}, "band_edges_from_the_vacuum_eV": {"r²SCAN+rVV10": {"highest_filled": -8.92, "lowest_empty": -5.59}, "HSE06-D3(BJ)": {"highest_filled": -9.83, "lowest_empty": -5.24}}, "dipole_e_Å": 0.0, "positions_Å": "O102 4.33 -0.01 13.62; F109 5.69 2.14 14.81; O116 2.88 2.11 14.84; Ga125 4.26 0.91 15.23; F129 5.79 0.00 16.08; F131 2.89 0.00 16.27"}, {"state": "the surface with 1 NMe₃ on its Ga atom", "formula": "Ga₄₈C₃H₉NO₅₆F₃₂", "bonded_neighbours_Å": {"Ga125": "O116 1.90, O102 1.94, F109 1.97, F131 2.05, F129 2.27, N137 2.09"}, "bonds_that_tie_it_to_the_surface_Å": {"Ga125": [1.9, 1.94, 1.97, 2.05, 2.27]}, "ligands'_bonds_to_metal_atoms_Å": ["NMe₃: N137–Ga125 2.09"], "rise_from_its_starting_place_Å": 0.27, "bader_charges_e": {"Ga125": 2.02, "N137": -1.07, "sum over the ligands": 0.26}, "gap_eV": {"r²SCAN+rVV10": 3.37, "HSE06-D3(BJ)": 4.62}, "band_edges_from_the_vacuum_eV": {"r²SCAN+rVV10": {"highest_filled": -7.81, "lowest_empty": -4.43}, "HSE06-D3(BJ)": {"highest_filled": -8.71, "lowest_empty": -4.09}}, "dipole_e_Å": 0.83, "positions_Å": "O102 4.32 0.07 13.82; F109 5.72 2.13 14.86; O116 2.82 2.17 14.93; Ga125 4.22 1.03 15.50; F129 6.08 -0.13 16.10; F131 2.65 -0.04 16.28; N137 4.46 1.41 17.54; C138 4.61 0.16 18.36; C139 3.26 2.11 18.08; C140 5.66 2.26 17.79; H141 3.79 -0.51 18.15; H142 4.59 0.45 19.41; H143 5.55 -0.32 18.13; H144 3.42 2.29 19.14; H145 3.13 3.06 17.58; H146 2.38 1.48 17.95; H147 6.54 1.75 17.41; H148 5.53 3.21 17.28; H149 5.75 2.42 18.86"}, {"state": "NMe₃", "formula": "C₃H₉N", "bader_charges_e": {"N1": -1.03}}, {"state": "the surface without its Ga atom and 3 F", "formula": "Ga₄₇O₅₆F₂₉", "other_starts_relaxed_by_dft_lie_higher_by_eV": [0.31], "bonded_neighbours_Å": {"Ga125": "F129 1.74, O103 1.90, O102 1.94, O115 1.96, O113 2.07", "O115": "Ga117 1.78, Ga99 1.89, Ga125 1.96", "O102": "Ga81 1.84, Ga98 1.87, Ga125 1.94", "Ga117": "F131 1.72, F110 1.94, O115 1.78, O90 1.88", "F129": "Ga125 1.74", "F127": "Ga124 1.72", "Ga97": "O112 1.91, O101 1.92, O85 1.93, O105 2.07, O73 2.13, F110 1.94", "Ga124": "F127 1.72, F109 1.87, O114 1.83, O101 1.87"}, "gap_eV": {"r²SCAN+rVV10": 3.19, "HSE06-D3(BJ)": 4.46}, "dipole_e_Å": -0.48, "positions_Å": "Ga97 4.27 13.74 13.60; O102 1.35 11.76 13.66; O115 -0.17 13.72 14.86; Ga117 1.11 14.94 15.05; Ga124 4.48 10.82 15.21; Ga125 -0.06 11.77 14.98; F127 4.19 11.77 16.62; F129 -0.16 11.69 16.72"}, {"state": "GaF₃(NMe₃)", "formula": "GaC₃H₉NF₃", "bonded_neighbours_Å": {"Ga1": "F2 1.75, F4 1.75, F3 1.75, N5 2.02"}, "bader_charges_e": {"Ga1": 2.04, "F2": -0.74, "F3": -0.74, "F4": -0.74, "N5": -1.11}, "homo_lumo_gap_eV": {"r²SCAN+rVV10": 7.23, "HSE06-D3(BJ)": 8.05}, "positions_Å": "Ga1 7.15 7.83 8.54; F2 6.37 7.50 7.00; F3 7.72 6.43 9.43; F4 6.45 9.12 9.50; N5 8.89 8.67 7.94; C6 8.59 9.89 7.17; C7 9.62 7.69 7.11; C8 9.68 9.01 9.15; H9 7.98 9.61 6.30; H10 9.51 10.36 6.83; H11 8.02 10.58 7.79; H12 10.57 8.12 6.77; H13 9.00 7.44 6.25; H14 9.81 6.79 7.69; H15 10.64 9.46 8.85; H16 9.87 8.10 9.72; H17 9.12 9.71 9.76"}, {"state": "GaF₃", "formula": "GaF₃", "bonded_neighbours_Å": {"Ga1": "F4 1.72, F2 1.72, F3 1.72"}, "bader_charges_e": {"Ga1": 2.07, "F4": -0.69}}, {"state": "the surface without its Ga atom and 3 F, with its other metal atoms free to change sites", "formula": "Ga₄₇O₅₆F₂₉", "other_starts_relaxed_by_dft_lie_higher_by_eV": [0.27, 0.5], "bonded_neighbours_Å": {"Ga124": "O112 1.88, O114 1.89, O102 1.91, O103 1.95, F127 1.94", "O114": "Ga116 1.81, Ga124 1.89, Ga99 1.94", "O102": "Ga81 1.82, Ga98 1.89, Ga124 1.91", "Ga116": "F130 1.72, F126 1.92, O114 1.81, O90 1.85", "F127": "Ga125 1.87, Ga124 1.94", "Ga97": "O85 1.89, O111 1.89, O101 1.93, O105 2.02, O73 2.20, F126 1.94", "Ga98": "O86 1.87, O112 1.88, O102 1.89, O107 1.96, O74 1.98", "Ga125": "F128 1.86, F127 1.87, F110 1.90, F109 1.90, O103 2.02, O104 2.03"}, "gap_eV": {"r²SCAN+rVV10": 3.37, "HSE06-D3(BJ)": 4.61}, "dipole_e_Å": -0.31}]}, "run_times": ["r²SCAN+rVV10 relaxation in our DFT code, with the learned potential PET-MAD choosing the steps, 8 runs (132 to 149 atoms): 33 to 250 s each on 16 vCPUs (AMD EPYC, Intel Xeon).", "r²SCAN+rVV10 single point in our DFT code, with a search for lower electronic states, 8 runs (132 to 149 atoms): 56 to 198 s each on 16 vCPUs (AMD EPYC, Intel Xeon).", "search for low forms with the learned potential PET-MAD and D3(BJ), 3 runs (132 to 149 atoms): 2,008 to 3,575 s each on 16 vCPUs (AMD EPYC, Intel Xeon).", "search for low forms with the learned potential PET-MAD and D3(BJ), 3 runs (132 to 136 atoms): 1,759 to 1,982 s each on 32 vCPUs (AMD EPYC, Intel Xeon).", "rev-vdW-DF2 single point in our DFT code, with a search for lower electronic states, 4 runs (132 to 149 atoms): 44 to 158 s each on 16 vCPUs (AMD EPYC, Intel Xeon).", "RPBE single point in our DFT code, with a search for lower electronic states, 4 runs (132 to 149 atoms): 32 to 85 s each on 16 vCPUs (AMD EPYC, Intel Xeon).", "HSE06-D3(BJ) single point in our DFT code, with a search for lower electronic states, 3 runs (132 to 136 atoms): 14 to 20 s each on one H200.", "ωB97M-V single point in our DFT code, with a search for lower electronic states, 3 runs (132 to 136 atoms): 28 to 46 s each on one H200.", "HSE06-D3(BJ) single point in our DFT code, with a search for lower electronic states (149 atoms): 19 s on one H100.", "ωB97M-V single point in our DFT code, with a search for lower electronic states (149 atoms): 40 s on one H100.", "search for a molecule's low forms with the learned potential OrbMol-v2, 3 runs (4 to 17 atoms): 15 to 50 s each on 8 vCPUs (AMD EPYC).", "r²SCAN+rVV10 relaxation of a molecule in our DFT code, with the learned potential OrbMol-v2 choosing the steps, 3 runs (4 to 17 atoms): 16 to 41 s each on 16 vCPUs (AMD EPYC, Intel Xeon).", "r²SCAN+rVV10 single point of a molecule in our DFT code, with a search for lower electronic states, 3 runs (4 to 17 atoms): 29 to 89 s each on 8 vCPUs (AMD EPYC, Intel Xeon).", "rev-vdW-DF2 single point of a molecule in our DFT code, with a search for lower electronic states, 3 runs (4 to 17 atoms): 20 to 66 s each on 8 vCPUs (AMD EPYC, Intel Xeon).", "RPBE single point of a molecule in our DFT code, with a search for lower electronic states, 3 runs (4 to 17 atoms): 10 to 38 s each on 8 vCPUs (AMD EPYC, Intel Xeon).", "HSE06-D3(BJ) single point of a molecule in our DFT code, with a search for lower electronic states, 2 runs (4 to 13 atoms): 23 to 30 s each on 8 vCPUs (AMD EPYC).", "ωB97M-V single point of a molecule in our DFT code, with a search for lower electronic states, 2 runs (4 to 13 atoms): 61 to 89 s each on 8 vCPUs (AMD EPYC).", "HSE06-D3(BJ) single point of a molecule in our DFT code, with a search for lower electronic states (17 atoms): 11 s on one H100.", "ωB97M-V single point of a molecule in our DFT code, with a search for lower electronic states (17 atoms): 17 s on one H100."]}